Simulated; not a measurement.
{"material": "FeSn with Cu on 4 of 12 Fe sites", "family": "alloyed compounds of solder joints and wire bonds", "design": {"compound": "FeSn", "pad_additive": "Cu", "pad_percent": 30, "solder_additive": "none", "solder_percent": 30}, "formula": "Fe2CuSn3", "started_from": "a measured structure of the plain compound (Physica B and C (Netherland) 138, 55, 1986; Crystallography Open Database 1523159)", "space_group_of_that_start": "P6/mmm", "method": "r²SCAN, at 0 K, with the cell and atoms relaxed and without spin–orbit coupling", "check_against_measurements": {"summary": "For plain compounds the change of volume passed its check against diffraction, where differences between two missed by 1.6 percentage points (root mean square, 106 crystals), or 2.1 for those of Fe and Co (19). So did an additive's effect on it in alloys without Fe or Co, missing by 0.8 in 10 series. The heat was compared with calorimetry on 52 crystals, and on 11 additions, whose effects it missed by 3.7 kJ for each mole of atoms, against a bar of 2.5, and the energy above rivals is unchecked.", "properties": {"change of volume": {"bar": "missed, with an error in an additive's effect of 1.01 percentage points in alloys with Fe or Co, the only ones that missed, against a bar of 1 and 1.7 for predicting no change", "least_change_taken_as_resolved": "2.2 percentage points"}, "heat of reaction": {"bar": "missed, with an error in a change of 11 kJ for each mole of atoms, against a bar of 8 and 27 for predicting no change", "least_change_taken_as_resolved": "11.1 kJ/mol of atoms"}}}, "warnings": "The compound is in the lowest of the ordered structures that were tried, which isn't always the one that is known, and it may form only when hot or under pressure. Most measured compounds of Cu, Ni, Fe and Co give out more heat than is calculated, so a positive heat needn't mean that one doesn't form. The rivals are the elements and a list of binary compounds, calculated in the same way, with no solid solutions or ternary compounds. Phonons aren't tested.", "volume_change_on_forming_from_the_solid_elements_percent": -5.29, "heat_of_formation_kJ_per_mole_of_atoms": 4.25, "energy_above_its_rivals_kJ_per_mole_of_atoms": 5.91, "rivals_lowest_mixture_by_shares_of_the_atoms": {"Fe": 0.333, "Sn": 0.333, "CuSn": 0.333}, "largest_move_of_an_atom_on_relaxing_angstrom": 0.06, "largest_strain_of_the_cells_shape_percent": 1.0, "passes_the_test_of_stability": false, "test_of_stability": "On relaxing, no atom moves by over 0.6 Å and the cell's shape strains by at most 12%. The crystal also lies at most 5 kJ for each mole of atoms above its rivals, or, if the compound without additives already lies above its own rivals, at most 5 kJ more than that.", "volume_cubic_angstrom_per_atom": 18.573, "density_g_per_cm3": 7.918, "structure_before_relaxing": {"cell_angstrom": [[-2.6106, 4.4168, 4.5216], [2.6106, -4.4168, 4.5216], [2.6106, 4.4168, -4.5216]], "symbols": ["Cu", "Cu", "Fe", "Sn", "Sn", "Sn", "Fe", "Fe", "Fe", "Sn", "Sn", "Sn"], "fractional_positions": [[0.5, 0.5, 0.5], [0.5, 0.0, 0.0], [0.25, 0.5, 0.75], [0.25, -0.0, 0.25], [0.16667, 0.66667, 0.5], [0.33333, 0.33333, 0.0], [0.0, 0.5, 0.0], [0.0, -0.0, 0.5], [0.75, 0.5, 0.25], [0.75, 0.0, 0.75], [0.66667, 0.66667, -0.0], [0.83333, 0.33333, 0.5]]}, "structure_after_relaxing": {"cell_angstrom": [[-2.6559, 4.4947, 4.6675], [2.6559, -4.4947, 4.6675], [2.6559, 4.4947, -4.6675]], "symbols": ["Cu", "Cu", "Fe", "Sn", "Sn", "Sn", "Fe", "Fe", "Fe", "Sn", "Sn", "Sn"], "fractional_positions": [[0.5, 0.5, 0.5], [0.5, 0.0, 0.0], [0.24318, 0.49318, 0.75], [0.24934, -0.00066, 0.25], [0.162, 0.66158, 0.50042], [0.33884, 0.33842, 0.00042], [-0.0, 0.5, 0.0], [-0.0, 0.0, 0.5], [0.75682, 0.50682, 0.25], [0.75066, 0.00066, 0.75], [0.66116, 0.66158, -0.00042], [0.838, 0.33842, 0.49958]]}, "additives_sites": "One ordered arrangement, the lowest that the learned potential PET-MAD found on relaxing candidates. It also gave the starting volume.", "moments_from_a_parallel_start_bohr_magnetons": [-0.01, -0.01, 2.53, -0.04, -0.03, -0.03, 2.75, 2.75, 2.53, -0.04, -0.03, -0.03], "unused_percentage": "Where the design's additive is \"none\", nothing is added, and the percentage beside it has no effect.", "run_times": ["search of arrangements with the learned potential PET-MAD (24 atoms): 97 s on 16 vCPUs (AMD EPYC).", "r²SCAN relaxation of the cell, 2 runs (12 atoms): 545 to 873 s each on 16 vCPUs (Intel Xeon).", "r²SCAN relaxation of the cell, 2 runs (12 atoms): 424 to 727 s each on 60 vCPUs (Intel Xeon)."]}